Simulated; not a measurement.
{"formula": "Ta5Ge3", "space_group": "I4/mcm", "property": "relaxed structure and ground state", "method": {"name": "BEEF-vdW", "program": "VASP 6.6.1", "in_general": "The crystal is relaxed with density functional theory in VASP, a plane-wave PAW code, using BEEF-vdW, a nonlocal van der Waals functional that was trained on molecules, solids and surfaces, with spin. DFT starts from a learned potential's guess (PET-MAD or PET-OMat) where that lies near the starting structure, and from the starting structure too where the guess goes far. A few collinear magnetic orders are tried wherever a moment survives, and the relaxation keeps the starting symmetry unless such an order lowers it. All this is at 0 K, for perfectly ordered crystals, without zero-point energy, spin–orbit coupling or a Hubbard U. VASP gives the energies, forces and stresses, and our own optimiser moves the atoms and the cell, with the stress corrected for the finite cutoff."}, "structure": {"cell": {"a": 6.668, "c": 12.103}, "sites": [["Ta", "4c", 0, 0, 0], ["Ta", "16l", 0.1603, 0.6603, 0.1544], ["Ge", "4a", 0, 0, 0.25], ["Ge", "8h", 0.3635, 0.8635, 0]], "relaxed_in": "BEEF-vdW", "starting_structure": "a calculated one from the Materials Project", "before_relaxation": {"space_group": "I4/mcm", "cell": {"a": 6.635, "c": 12.017}, "sites": [["Ta", "4c", 0, 0, 0], ["Ta", "16l", 0.1608, 0.6608, 0.1538], ["Ge", "4a", 0, 0, 0.25], ["Ge", "8h", 0.3641, 0.8641, 0]]}}, "values": {"volume_Å3_per_atom": 16.82, "density_g_per_cm3": 13.86, "formation_energy_eV_per_atom": -0.328, "band_gap_eV": 0.0, "magnetic_order": "none"}, "notes_on_the_results": {"notes": ["Relaxed Ta₅Ge₃: space group I4/mcm, 16 atoms in the primitive cell, 16.82 Å³ per atom, 13.86 g/cm³", "Neighbours: Ta1 has 6 Ge (4 at 2.59 and 2 at 3.03 Å) and 8 Ta at 3.13 Å. Ta2 has 5 Ge (1 at 2.68, 2 at 2.73 and 2 at 2.76 Å) and 10 Ta (6 at 2.87 to 3.15 and 4 at 3.54 Å). Ge1 has 10 Ta (8 at 2.76 and 2 at 3.03 Å). Ge2 has 1 Ge at 2.57 Å and 8 Ta (2 at 2.59, 2 at 2.68 and 4 at 2.73 Å).", "Formation energy: −0.328 eV per atom, from bcc Ta (space group Im-3m) and Ge (space group Fd-3m).", "Magnetism: no moments. No lower state came from starting with parallel spins.", "Band gap (BEEF-vdW): none, so it is a metal. The density of states at the Fermi level, averaged over about 0.1 eV, is 0.44 per eV per atom."]}, "run_times": {"this_calculation": ["VASP, BEEF-vdW single point, 4 runs (16 atoms): from 47 s (16 k-points, spin-polarised, light settings) to 3.6 min (5×5×5 k-mesh, spin-polarised, light settings) on 32 vCPUs, summing to 7.6 min.", "The learned potential PET-OMat, finite-difference Hessian to precondition DFT's relaxation, 2 runs (16 atoms): 9 s each on 4 vCPUs (AMD EPYC).", "VASP, BEEF-vdW relaxation, 2 runs (16 atoms): 5.3 min (75 k-points, 4 steps) and 8.2 min (200 k-points, 3 steps) on 32 vCPUs (AMD EPYC).", "VASP, BEEF-vdW single point with band energies (16 atoms, 200 k-points, bands at 61 k-points): 4.6 min on 32 vCPUs (AMD EPYC).", "Together these used 14 vCPU-hours."]}}